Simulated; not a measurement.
{"formula": "Sc2O3", "space_group": "Ia-3", "property": "the elastic constants, and the bulk, shear and Young's moduli", "method": {"name": "small strains, starting from the crystal as relaxed in vdW-DF3-opt2", "program": "VASP 6.6.1", "run_in": "vdW-DF3-opt2", "as_run": ["VASP strained the relaxed crystal, in vdW-DF3-opt2."], "in_general": "The cell is strained slightly along each independent direction, its atoms are relaxed, and the elastic constants are read from the stresses, in the ground state's own method and magnetic order. The moduli are Hill's means for a dense polycrystal at 0 K. They say how a perfect crystal gives at first, and nothing of when it yields or breaks. Our DFT code, VASP or ABINIT gives the forces and stresses, and our own scripts fit the constants to them. Outside our DFT code they also relax the atoms, and they correct VASP's stress for its cutoff."}, "notes": ["VASP strained the relaxed crystal, in vdW-DF3-opt2."], "structure": {"cell": {"a": 9.825}, "sites": [["Sc", "8a", 0, 0, 0], ["Sc", "24d", 0.286, 0, 0.25], ["O", "48e", 0.0954, 0.1417, 0.631]], "relaxed_in": "vdW-DF3-opt2", "starting_structure": "a measured one from the Crystallography Open Database"}, "values": {"bulk_modulus_in_GPa": 177, "shear_modulus_in_GPa": 83, "Young's_modulus_in_GPa": 214}, "notes_on_the_results": {"notes": ["Elastic constants in GPa (atoms relaxed under strains of about 1%): C₁₁ = 276, C₁₂ = 127, C₄₄ = 88.4.", "A polycrystal, by Hill's mean: bulk modulus 177 GPa, shear modulus 82.6 GPa, Young's modulus 214 GPa, Poisson's ratio 0.30."]}, "run_times": {"this_calculation": ["The learned potential PET-OMat, finite-difference Hessian to precondition DFT's relaxation, 3 runs (40 atoms): 12 to 17 s each on 4 vCPUs (AMD EPYC), summing to 45 s.", "VASP, vdW-DF3-opt2 relaxation in a fixed cell for the elastic constants, 3 runs (40 atoms, 4×4×4 k-mesh): from 5.3 min (1 step) to 41 min (4 steps) on 32 vCPUs (AMD EPYC), summing to 72 min.", "Together these used 38 vCPU-hours."]}}